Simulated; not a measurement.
{"formula": "Fr2CaCl4", "space_group": "I4/mmm", "property": "spin–orbit splittings at the band edges", "method": {"name": "r²SCAN with spin–orbit coupling", "program": "dft", "known_error": "In our tests on 11 semiconductors with no atom heavier than tellurium, r²SCAN's split-off energies were typically 5% under the measured ones (in Carrier and Wei, arXiv:cond-mat/0403409), while its gaps are usually too narrow, and its spin splittings have had only one test against measurement (Sakano et al., arXiv:1205.3005)."}, "notes": ["The bands, and so the gap, were made self-consistent with spin–orbit coupling, with no atom moved.", "The crystal has an inversion, which with time reversal keeps every level twofold, so no band's spins are split.", "Coordinates of k are in the reciprocal axes of the conventional cell.", "The remaining notes are on the crystal's structure and ground state.", "Nearly all the compounds of Fr from which the hull is built are copies of like elements' compounds, so a missing competing phase is likelier than usual.", "The gap of a halide in r²SCAN+rVV10 is typically 25 to 35% too narrow, by our tests."], "structure": {"cell": {"a": 5.355, "c": 17.477}, "sites": [["Fr", "4e", 0, 0, 0.3557], ["Ca", "2a", 0, 0, 0], ["Cl", "4c", 0, 0.5, 0], ["Cl", "4e", 0, 0, 0.1557]], "relaxed_in": "r²SCAN+rVV10", "starting_structure": "a guess, made by putting other elements into another crystal's structure, with its cell estimated from like compounds, by learned potentials and a fit to DFT's volumes"}, "values": {"r²SCAN_gap_without_the_coupling_eV": 5.53, "r²SCAN_gap_with_the_coupling_eV": 5.48, "valence_top_at": "zone-boundary point k = (0, 0, 1)", "conduction_bottom_at": "Γ", "valence_spin_splitting_meV": 0, "valence_spin_splitting_coefficient_α_eV_Å": 0, "conduction_spin_splitting_meV": 0, "conduction_spin_splitting_coefficient_α_eV_Å": 0}, "ground_state": {"method": "r²SCAN+rVV10", "program": "dft", "energy_above_hull_meV_per_atom": 8, "magnetic_order": "none"}, "notes_on_the_results": {"notes": ["Without the coupling, neither edge is a threefold level that lies clear of the other bands, so no split-off energy is given."]}, "run_times": {"this_property": ["r²SCAN single point, 2 runs (7 atoms): 7 s (36 k-points) and 10 s (147 k-points) on 4 vCPUs (Intel Xeon).", "r²SCAN single point with band energies, 3 runs (7 atoms, 36 k-points): from 13 s (bands at 10 k-points) to 17 s (bands at 50 k-points) on 4 vCPUs (Intel Xeon), summing to 46 s.", "r²SCAN+SOC single point with band energies (7 atoms, 36 k-points, with a search for the band edges over many further k-points): 26 s on 16 vCPUs (AMD EPYC).", "Together these used 11 vCPU-minutes."]}}